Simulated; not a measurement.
{"formula": "Ba7H12Br2", "space_group": "P-6", "property": "elastic stiffness", "method": {"name": "r²SCAN, from the stresses under strains of about 1% with the atoms relaxed, at 0 K", "program": "dft", "known_error": "In our tests of r²SCAN on semiconductors and insulators without moments, the bulk modulus was typically 6% from the measured one (167 crystals), and the shear modulus 4%, mostly too high (57)."}, "notes": ["The constants are the independent ones, in Voigt's notation, with x along a and y in the plane of a and b.", "The first three moduli are a polycrystal's, as Hill's means of Reuss's and Voigt's bounds, and they give the sound speeds and the Debye temperature. The hydrostatic bulk modulus is a single crystal's, in the limit of zero pressure. The minimum conductivity is Cahill's estimate of what vibrations alone would carry in the same solid fully disordered, at high temperature, and isn't the crystal's.", "An elastically stable crystal can still have unstable vibrations.", "The remaining notes are on the crystal's structure and ground state.", "The gap in r²SCAN is typically 20 to 30% too narrow, by our tests."], "structure": {"cell": {"a": 10.719, "c": 4.301}, "sites": [["Ba", "1a", 0, 0, 0], ["Ba", "3j", 0.4082, 0.1022, 0], ["Ba", "3k", 0.1117, 0.7161, 0.5], ["H", "3j", 0.1234, 0.2756, 0], ["H", "3j", 0.425, 0.363, 0], ["H", "3k", 0.0514, 0.4399, 0.5], ["H", "3k", 0.2138, 0.1047, 0.5], ["Br", "1c", "1/3", "2/3", 0], ["Br", "1f", "2/3", "1/3", 0.5]], "relaxed_in": "r²SCAN", "starting_structure": "a calculated one from the Alexandria database"}, "values": {"bulk_modulus_GPa": 31.7, "shear_modulus_GPa": 20.1, "young_modulus_GPa": 49.7, "poisson_ratio": 0.24, "elastically_stable": true, "elastic_constants_GPa": {"C11": 53.4, "C12": 17.8, "C13": 20.0, "C33": 64.1, "C44": 22.8}, "density_g_per_cm3": 4.4, "hydrostatic_bulk_modulus_GPa": 31.5, "bulk_modulus_bounds_GPa": [31.5, 31.8], "shear_modulus_bounds_GPa": [19.9, 20.2], "universal_anisotropy_index": 0.09, "bulk_over_shear_modulus": 1.58, "young_moduli_along_x_y_z_GPa": [44.3, 44.3, 52.9], "linear_compressibilities_along_x_y_z_per_TPa": [11.7, 11.7, 8.29], "longitudinal_sound_speed_km_per_s": 3.65, "transverse_sound_speed_km_per_s": 2.14, "mean_sound_speed_km_per_s": 2.37, "debye_temperature_K": 258, "minimum_lattice_thermal_conductivity_W_per_m_K": 0.59}, "ground_state": {"method": "r²SCAN", "program": "dft", "energy_above_hull_meV_per_atom": 0, "magnetic_order": "none"}, "run_times": {"this_property": ["r²SCAN relaxation in a fixed cell for the elastic constants, 5 runs (21 atoms, 63 k-points): from 7 s (1 step) to 32 s (4 steps) on 16 vCPUs (Intel Xeon), summing to 92 s."]}}